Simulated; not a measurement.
{"formula": "K2AuP", "space_group": "Cmcm", "property": "point defect", "of": {"defect": "K on Au's site"}, "method": {"name": "r²SCAN+rVV10 supercell at one k-point, searched from several starting structures in PBEsol, corrected for its size, and set against HSE06's band edges", "program": "VASP 6.6.1, with our DFT code for the band edges and the permittivity, and pydefect 0.10.1 for the correction"}, "notes": ["Charges from +2 to −2 were calculated, in a supercell of 48 atoms whose images lie 9.7 Å apart. There, at one mean-value k-point, away from Γ, VASP relaxed 15 defect structures with PBEsol, and then, with r²SCAN+rVV10, the best at each charge that the defect held. A relaxation stops, often at its first step in the second functional, once it is predicted to gain under 4 meV more in the first or 8 meV in the second, and that gain is counted. One that runs out of steps may have up to 50 meV left. The size correction (after Kumagai and Oba) uses a static permittivity of 7.5 to 15.5 by axis.", "An electron that might trap itself beside it wasn't sought. Only the nearest neighbours are listed, so longer bonds may be left out.", "The remaining notes are on the crystal's structure and ground state.", "The gap in r²SCAN+rVV10 is typically 20 to 30% too narrow, by our tests."], "caution": "Some of these results are doubtful; see the notes after them.", "values": {"stable_charges": null, "transition_levels": null, "formation_energy_with_fermi_level_at_valence_band_top_eV": null, "formation_energy_with_fermi_level_in_mid_gap_eV": null}, "structure": {"cell": {"a": 9.68, "b": 7.396, "c": 6.086}, "sites": [["K", "8g", 0.1716, 0.3541, 0.25], ["Au", "4a", 0, 0, 0], ["P", "4c", 0, 0.7485, 0.25]], "relaxed_in": "r²SCAN+rVV10", "starting_structure": "a measured one from the Crystallography Open Database"}, "ground_state": {"method": "r²SCAN+rVV10", "program": "our DFT code", "energy_above_hull_meV_per_atom": 0, "magnetic_order": "none"}, "notes_on_the_results": {"notes": ["The band edges are HSE06's, by our DFT code, 1.5 eV apart. Aligned by the mean electrostatic potential, HSE06's valence-band top lies 0.30 eV below r²SCAN+rVV10's, and its conduction-band bottom 0.08 eV above r²SCAN+rVV10's, whose gap is 1.11 eV with the supercell's settings. These values leave out spin–orbit coupling, which narrows the ground state's gap by 0.10 eV. Unless it is said below, a deep level stays put while those edges move, so its depth changes by that edge's shift.", "The defect's levels aren't settled, since the search for a trapped hole found only one that has at most a quarter of its orbital on any one atom, and whose depth this method can't give.", "What follows is what came out all the same, and none of it is settled. The states that are counted give no level in the gap.", "At a charge of 0, it has 2 P at 2.97 Å, 4 K at 3.15 to 3.40 Å and 2 Au at 3.19 Å, where Au had 2 P at 2.40 Å, 2 Au at 3.04 Å and 2 K at 3.45 Å, and lies 1.0 Å off the site.", "Formation energy, not settled: 0.94 eV with the Fermi level in mid-gap (0.94 eV at the valence-band top and 0.94 eV at the conduction-band bottom), under the conditions of growth that favour the defect most, with chemical potentials, counted from the elements at 0 K, of 0.00 eV for K and −0.72 eV for Au, in equilibrium with solid K₅AuP₂ from the Materials Project. Under the conditions that favour it least, it costs 1.02 eV more.", "These further numbers aren't settled. At a charge of +1 the search for a trapped hole found one that is bound by 0.04 eV, but only 20% of it lies on its leading atom. The distortion that traps the hole costs 0.21 eV, so that its light would peak at 1.24 eV."], "on_the_method": {"known_error": "This sort of defect wasn't checked systematically, but donors' levels deeper than 0.1 eV were 0.4 eV from measured ones on average, and anion vacancies' 0.6 eV; formation energies were 0.5 eV off for Schottky and Frenkel pairs, nearly all in halides, and a like calculation of neutral oxygen vacancies was 0.8 eV off."}}, "run_times": {"this_property": ["Our DFT code, r²SCAN single point, 2 runs (8 atoms): 8 s (48 k-points) and 9 s (180 k-points) on 4 vCPUs (AMD EPYC).", "Our DFT code, r²SCAN single point with band energies, 2 runs (8 atoms, 48 k-points): 8 s (bands at 8 k-points) and 9 s (bands at 70 k-points) on 4 vCPUs (AMD EPYC).", "Our DFT code, HSE06 single point with band energies (8 atoms, 105 k-points, bands at 1 k-point): 71 s on 16 vCPUs (AMD EPYC).", "Our DFT code, r²SCAN single point with band energies (8 atoms, 105 k-points, bands at 4 k-points): 8 s on 4 vCPUs (AMD EPYC).", "Our DFT code, r²SCAN DFPT Γ-point phonons, permittivity and Born charges with their ground state (8 atoms, 5×5×5 k-mesh, further k-points of its own for the field's response): 44 s on 16 vCPUs (AMD EPYC).", "pydefect, finite-size charge corrections, 20 runs: 2 to 5 s each on 4 vCPUs (AMD EPYC), summing to 62 s.", "Its runs, timed or not, include those on the perfect crystal, and any on an element, but not those behind its hull of competing phases."]}}